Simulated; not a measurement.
{"formula": "K2Pb2Ge2O7", "space_group": "P-3", "property": "phonon spectrum", "method": {"name": "harmonic phonons by finite displacements in r²SCAN", "program": "The DFT code for the forces and phonopy 4.13 for the interpolation, with our own scripts for the force constants and sums", "known_error": "In our tests of r²SCAN on insulators without moments, the highest optical frequency at Γ, without any longitudinal shift, was typically 1.3% from the measured one (91 crystals) and the entropy at 298 K 1.2% (62), with nine in ten within about 6 and 4%, but one soft polar mode was 30% too low."}, "notes": ["The force constants are from frozen waves at 4 distinct wavevectors, on a superlattice that is at least 11 Å across.", "The LO–TO splitting is from Born charges and ε∞ found by perturbation theory with r²SCAN.", "The optical frequencies at Γ are without the shift of the longitudinal modes.", "The sums over the modes are given whether or not the crystal survives to each temperature, and leave out anharmonicity and thermal expansion.", "An instability between the calculated wavevectors could be missed, as could a weak one to a uniform strain.", "The Debye temperature is that of a Debye spectrum with the same mean frequency, and can lie far from the usual one, which rests on the sound waves.", "The dispersion's lines are in the reciprocal axes of the conventional cell, and run from Γ up to the wave that doubles the primitive cell. A point with * is interpolated, which is least sure for the lowest branches, and can make a real mode imaginary. At ζ = 0 the longitudinal modes have their shift for that direction.", "The vibrations are calculated without spin–orbit coupling, which can shift them with such heavy atoms.", "The remaining notes are on the crystal's structure and ground state.", "The gap in r²SCAN is typically 20 to 30% too narrow, by our tests."], "caution": "Some of these results are doubtful; see the notes after them.", "values": {"has_imaginary_modes": null, "highest_frequency_cm-1": 902, "optical_frequencies_at_gamma_cm-1": [45, 45, 50, 50, 88, 92, 104, 104, 106, 130, 130, 139, 144, 152, 170, 170, 192, 192, 281, 287, 287, 299, 299, 377, 377, 388, 388, 432, 514, 721, 721, 723, 723, 753, 786, 885], "highest_longitudinal_frequency_at_gamma_cm-1": 902, "frequencies_at_zone_boundary_cm-1": {"L": [10, 26, 40, 47, 58, 73, 84, 89, 90, 102, 109, 123, 126, 134, 138, 161, 174, 176, 188, 194, 203, 271, 275, 288, 296, 320, 385, 395, 418, 431, 444, 459, 723, 723, 731, 776, 782, 784, 887], "M": [24, 32, 44, 50, 54, 66, 82, 89, 91, 103, 113, 118, 131, 132, 138, 163, 171, 176, 186, 192, 202, 273, 274, 290, 299, 325, 381, 401, 413, 416, 435, 476, 722, 724, 730, 773, 784, 795, 882], "A": [28, 28, 36, 36, 52, 52, 54, 77, 94, 98, 98, 111, 131, 131, 134, 154, 166, 172, 172, 193, 193, 281, 288, 288, 298, 298, 374, 374, 390, 390, 504, 513, 721, 721, 723, 723, 757, 785, 902]}, "dispersion_cm-1": {"(ζ, 0, 0)": {"ζ = 0": [0, 0, 0, 45, 45, 50, 60, 88, 92, 104, 106, 117, 130, 130, 139, 144, 152, 170, 170, 192, 200, 281, 287, 287, 299, 331, 377, 377, 388, 417, 432, 514, 721, 723, 723, 753, 786, 804, 885], "ζ = 1/4*": [25, 28, 38, 50, 53, 62, 72, 83, 95, 98, 105, 122, 132, 137, 139, 141, 159, 174, 182, 192, 201, 277, 282, 293, 295, 327, 379, 390, 398, 421, 429, 497, 722, 722, 726, 764, 785, 800, 883], "ζ = 1/2": [24, 32, 44, 50, 54, 66, 82, 89, 91, 103, 113, 118, 131, 132, 138, 163, 171, 176, 186, 192, 202, 273, 274, 290, 299, 325, 381, 401, 413, 416, 435, 476, 722, 724, 730, 773, 784, 795, 882]}, "(ζ, ζ, 0)": {"ζ = 0": [0, 0, 0, 45, 45, 50, 60, 88, 92, 104, 106, 117, 130, 130, 139, 144, 152, 170, 170, 192, 200, 281, 287, 287, 299, 331, 377, 377, 388, 417, 432, 514, 721, 723, 723, 753, 786, 804, 885], "ζ = 1/3*": [42, 46, 46, 67, 67, 69, 77, 90, 90, 103, 103, 109, 132, 132, 136, 163, 175, 175, 186, 199, 199, 275, 285, 285, 304, 304, 396, 396, 415, 426, 426, 472, 725, 725, 732, 782, 782, 783, 881], "ζ = 1/2": [24, 32, 44, 50, 54, 66, 82, 89, 91, 103, 113, 118, 131, 132, 138, 163, 171, 176, 186, 192, 202, 273, 274, 290, 299, 325, 381, 401, 413, 416, 435, 476, 722, 724, 730, 773, 784, 795, 882]}, "(0, 0, ζ)": {"ζ = 0": [0, 0, 0, 45, 45, 50, 50, 88, 92, 104, 104, 112, 130, 130, 139, 145, 170, 170, 171, 192, 192, 281, 287, 287, 299, 299, 377, 377, 388, 388, 505, 514, 721, 721, 723, 723, 756, 786, 902], "ζ = 1/4*": [18, 18, 33, 41, 41, 51, 51, 87, 91, 100, 100, 112, 131, 131, 136, 150, 169, 171, 171, 192, 192, 281, 288, 288, 299, 299, 375, 375, 389, 389, 505, 514, 721, 721, 723, 723, 757, 785, 902], "ζ = 1/2": [28, 28, 36, 36, 52, 52, 54, 77, 94, 98, 98, 111, 131, 131, 134, 154, 166, 172, 172, 193, 193, 281, 288, 288, 298, 298, 374, 374, 390, 390, 504, 513, 721, 721, 723, 723, 757, 785, 902]}}, "density_of_states": {"bin_width_cm-1": 50, "percent_of_modes": [9, 15, 14, 13, 2, 10, 3, 6, 6, 3, 0, 0, 0, 0, 8, 7, 0, 3, 0]}, "mean_frequency_cm-1": 300, "mean_frequency_by_element_cm-1": {"K": 120, "Pb": 90, "Ge": 294, "O": 414}, "debye_temperature_of_the_mean_frequency_K": 576, "widest_gap_cm-1": 205, "branch_groups": [{"branches": 21, "range_cm-1": [0, 204], "kinetic_energy_percent": {"O": 31, "K": 28, "Pb": 27, "Ge": 14}}, {"branches": 5, "range_cm-1": [271, 331], "kinetic_energy_percent": {"O": 64, "Ge": 34}}, {"branches": 6, "range_cm-1": [374, 514], "kinetic_energy_percent": {"O": 86}}, {"branches": 6, "range_cm-1": [719, 804], "kinetic_energy_percent": {"O": 86, "Ge": 14}}, {"branches": 1, "range_cm-1": [881, 902], "kinetic_energy_percent": {"O": 96}}], "zero_point_energy_meV_per_atom": 55.9, "vibrational_free_energy_meV_per_atom": {"50 K": 55, "100 K": 51, "200 K": 34, "298 K": 9, "600 K": -107, "1000 K": -316}, "vibrational_entropy_J_per_K_mol_atoms": {"50 K": 4.6, "100 K": 11.0, "200 K": 21.1, "298 K": 28.6, "600 K": 43.9, "1000 K": 56.1}, "isochoric_heat_capacity_J_per_K_mol_atoms": {"50 K": 6.7, "100 K": 11.9, "200 K": 17.3, "298 K": 20.1, "600 K": 23.3, "1000 K": 24.3}, "isochoric_specific_heat_at_298_K_J_per_g_K": 0.348, "mean_on_site_force_constant_N_per_m": {"K": 37, "Pb": 188, "Ge": 571, "O": 225}, "rms_displacement_along_one_axis_at_298_K_Å": null, "rms_displacement_along_one_axis_at_0_K_Å": null, "rms_displacement_by_axis_at_298_K_Å": null}, "structure": {"cell": {"a": 5.786, "c": 7.911}, "sites": [["K", "2d", "1/3", "2/3", 0.4241], ["Pb", "2d", "1/3", "2/3", 0.8816], ["Ge", "2c", 0, 0, 0.2255], ["O", "1a", 0, 0, 0], ["O", "6g", 0.1156, 0.3274, 0.708]], "relaxed_in": "r²SCAN", "starting_structure": "a calculated one from the Materials Project"}, "ground_state": {"method": "r²SCAN", "program": "dft", "energy_above_hull_meV_per_atom": 0, "magnetic_order": "none"}, "notes_on_the_results": {"notes": ["The mode of 10 cm⁻¹ at L is within the calculation's noise of zero, and so might be imaginary.", "The zone's boundary is listed only where a wave doubles the cell. The softest mode there has 48% of its kinetic energy on Pb and 37% on O. O moves furthest.", "A mode at Γ or on the zone's boundary is too soft, beside the calculation's noise, to be sure of its frequency or that it's real, so the displacements are unsettled and may be far off, and the sums at 50 to 200 K are less sure than the rest."]}, "run_times": {"this_property": ["r²SCAN single point, 15 runs (13 atoms, 4×4×4 k-mesh): 8 to 34 s each on 4 vCPUs, summing to 3.8 min.", "r²SCAN single point, 49 runs (26 atoms, 32 k-points): 9 to 36 s each on 16 vCPUs, summing to 11 min.", "r²SCAN DFPT permittivity and Born charges with their ground state (13 atoms, 48 k-points, further k-points of its own for the field's response): 53 s on 4 vCPUs (Intel Xeon Platinum 8488C).", "phonopy, phonon spectrum and thermal properties from given force constants (13 atoms): 7 s on 4 vCPUs (Intel Xeon).", "phonopy, phonon density of states from given force constants (13 atoms): 2 s on 4 vCPUs (AMD EPYC).", "phonopy, phonon dispersion from given force constants (13 atoms): 2 s on 4 vCPUs (Intel Xeon).", "Together these used 3.4 vCPU-hours."]}}